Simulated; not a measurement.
{"formula": "Tb2NpN4", "space_group": "Pbam", "property": "band gap", "method": {"name": "HSE06, without phonons or spin–orbit coupling", "program": "our DFT code", "known_error": "We have no test on such magnets, and in our tests on four magnetic dioxides of actinides HSE06 missed the measured gap by 0.3 eV on average."}, "notes": ["Whether the gap is direct is judged in the zone of the magnetic cell, which is twice as large as the crystal's primitive cell and folds its bands.", "Real 4f levels can lie within the gap, and absorb light below it.", "Spin–orbit coupling, which is left out, splits a partly filled f shell, and may change this gap markedly.", "The remaining notes are on the crystal's structure and ground state.", "Tb is calculated as trivalent, with its 4f electrons held in the core, so their moment and levels are left out. Its PAW file is pslibrary's, regenerated with an added f projector that was set by agreement with VASP.", "A partly filled 5f shell has several states in r²SCAN, and a calculation can end in one that is up to 0.1 eV per atom above the lowest, with another gap and another ranking of the magnetic orders.", "The ground state's moments on neptunium are the spins alone, without the orbital moments that spin–orbit coupling brings. The real moments on neptunium, and their order, may be quite different, or they may vanish.", "r²SCAN puts the filled 5f levels of neptunium too high and the empty ones too low, so the real gap may be much wider than r²SCAN's.", "The ground state's values with spin–orbit coupling are our DFT code's without it, plus the changes that VASP finds in r²SCAN, since our DFT code can't add it with our PAW files that hold 4f electrons in the core.", "r²SCAN can choose the wrong magnetic order, or give one to a crystal that really has none."], "caution": "The crystal's structure or ground state is in some doubt; see the notes after the results.", "values": {"band_gap_eV": 2.2, "gap_type": "indirect", "least_direct_gap_eV": 2.63, "band_gap_with_spin_orbit_eV": null}, "structure": {"cell": {"a": 5.824, "b": 9.617, "c": 3.529}, "sites": [["Tb", "4g", 0.0693, 0.3218, 0], ["Np", "2b", 0, 0, 0.5], ["N", "4g", 0.23, 0.0473, 0], ["N", "4h", 0.1384, 0.8076, 0.5]], "relaxed_in": "r²SCAN", "starting_structure": "a calculated one from the Alexandria database"}, "ground_state": {"method": "r²SCAN", "program": "our DFT code", "energy_above_hull_meV_per_atom": 0, "band_gap_eV": 1.02, "band_gap_with_spin_orbit_eV": 0.8, "magnetic_order_without_4f_moments": "antiferromagnetic"}, "notes_on_the_results": {"notes": ["HSE06 with spin–orbit coupling isn't set up here for magnets. The change that the coupling makes in VASP's r²SCAN would leave a gap of 1.98 eV, but what it does to this partly filled shell there needn't hold in HSE06.", "The remaining notes are on the crystal's structure and ground state.", "The ground state's band edges weren't searched for again with spin–orbit coupling, so its gap with that may be too wide."]}, "run_times": {"this_property": ["Our DFT code, HSE06 single point with band energies, 2 runs (28 atoms, 24 k-points, bands at 6 k-points, spin-polarised): 21 min each on 16 vCPUs (Intel Xeon).", "Our DFT code, PBEsol+U single point, 2 runs (28 atoms, 8 k-points, spin-polarised): 27 to 33 s each on 4 vCPUs (Intel Xeon).", "Our DFT code, PBEsol+U search for the lowest filling of the orbitals (28 atoms, 8 k-points, spin-polarised, light settings): 56 s on 4 vCPUs (Intel Xeon).", "Together these used 11 vCPU-hours."]}}